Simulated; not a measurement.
{"formula": "Zr2CoNi", "space_group": "P2_1/m", "property": "plasma frequency and Fermi velocity", "method": {"name": "r²SCAN", "program": "The DFT code and BoltzTraP2 26.3.1", "known_error": "In our tests on 28 metals, its plasma frequencies missed the measured ones by 13% in the median and were mostly too high, most of all in the magnets Fe and FeSn, at 1.7 and 2.6 times the measured."}, "notes": ["BoltzTraP2 interpolated the bands from 1114 irreducible k-points. The sums over the Fermi surface are at 300 K, without spin–orbit coupling. The plasma frequency is Drude's, unscreened. All electrons are taken to have one mean free path λ, which isn't calculated. Correlations that make electrons heavier are left out.", "These are the figures of the magnetic order that is given, and can change much with that order.", "The remaining notes are on the crystal's structure and ground state.", "r²SCAN puts the magnetic metals Cr, Fe and Co too low in energy beside many of their compounds, so one that has been made can seem unstable, most of all where that element is among its competing phases.", "r²SCAN can give a metal moments that are too large, or that the real one lacks, and can choose the wrong order."], "caution": "The crystal's structure or ground state is in some doubt; see the notes after the results.", "structure": {"cell": {"a": 5.234, "b": 4.103, "c": 6.396, "beta": 107.71}, "sites": [["Zr", "2e", 0.2208, 0.25, 0.433], ["Zr", "2e", 0.2225, 0.25, 0.9291], ["Co", "2e", 0.6732, 0.25, 0.2903], ["Ni", "2e", 0.6672, 0.25, 0.7941]], "relaxed_in": "r²SCAN", "starting_structure": "a calculated one from the Alexandria database"}, "values": {"plasma_frequency_eV": 3.09, "rms_fermi_velocity_1e5_m_per_s": 2.65, "resistivity_times_mean_free_path_1e-16_ohm_m2": 15.1, "lowest_plasma_frequency_eV": 2.81, "highest_plasma_frequency_eV": 3.44, "resistivity_times_mean_free_path_along_best_axis_1e-16_ohm_m2": 13.2, "resistivity_times_mean_free_path_along_worst_axis_1e-16_ohm_m2": 17.6}, "ground_state": {"method": "r²SCAN", "program": "dft", "energy_above_hull_meV_per_atom": 57, "magnetic_order": "antiferromagnetic"}, "notes_on_the_results": {"notes": ["The plasma frequency is 3.44 eV at 5° from c, 2.99 along b and 2.81 at 5° from the normal to the bc plane, with a root mean square of 3.09. On their own k-mesh, these sums have 0.85 states per eV and atom at the Fermi level.", "The resistivity times λ is 13.2 × 10⁻¹⁶ Ω m² at 7° from c, 15.2 along b and 17.6 at 7° from the normal to the bc plane, with a harmonic mean of 15.1.", "The remaining notes are on the crystal's structure and ground state.", "Another structure of this formula, one from the Materials Project in space group Amm2, lies 9 meV per atom below the crystal."]}, "run_times": {"this_property": ["r²SCAN single point with band energies, 6 runs (8 atoms, 648 k-points, spin-polarised): from 53 s (bands at 162 k-points) to 66 s (bands at 557 k-points) on 16 vCPUs (AMD EPYC), summing to 6.1 min.", "BoltzTraP2, band interpolation and Boltzmann transport, 3 runs (8 atoms, 10 bands): from 4 s (162 irreducible k-points) to 9 s (1,114 irreducible k-points) on 4 vCPUs (AMD EPYC), summing to 17 s.", "Together these used 99 vCPU-minutes."]}}